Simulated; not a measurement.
{"formula": "Al3O3N", "space_group": "R-3m", "property": "point defect", "of": {"defect": "O on N's site"}, "method": {"name": "HSE06 supercell at one k-point, with the atoms held where r²SCAN left them after a search in PBEsol, and corrected for its size", "program": "VASP 6.6.1, with our DFT code for the band gap and the permittivities, and pydefect 0.10.1 for the correction"}, "notes": ["Charges from +1 to −1 were calculated, in a supercell of 84 atoms whose images lie 9.8 Å apart. There, at one mean-value k-point, away from Γ, VASP relaxed eleven defect structures with PBEsol, and then, with r²SCAN, the best at each charge that the defect held. A relaxation stops, often at its first step in the second functional, once it is predicted to gain under 4 meV more in the first or 8 meV in the second, and that gain is counted. One that runs out of steps may have up to 50 meV left. The size correction (after Kumagai and Oba) uses a static permittivity of 9.6 to 10.2 by axis.", "Only the nearest neighbours are listed, so longer bonds may be left out.", "The remaining notes are on the crystal's structure and ground state.", "The gap in r²SCAN is typically 20 to 30% too narrow, by our tests."], "caution": "Some of these results are doubtful; see the notes after them.", "structure": {"cell": {"a": 5.617, "c": 13.954}, "sites": [["Al", "3a", 0, 0, 0], ["Al", "6c", 0, 0, 0.3675], ["Al", "9d", 0.5, 0, 0.5], ["O", "18h", 0.1579, 0.8421, 0.0826], ["N", "6c", 0, 0, 0.2376]], "relaxed_in": "r²SCAN", "starting_structure": "a calculated one from the Materials Project"}, "values": {"host_band_gap_eV": 5.85, "stable_charges": null, "transition_levels": [{"charges": "+1/-1", "above_valence_band_eV": null, "below_conduction_band_eV": null}]}, "ground_state": {"method": "r²SCAN", "program": "our DFT code", "energy_above_hull_meV_per_atom": 57, "magnetic_order": "none"}, "notes_on_the_results": {"notes": ["VASP then ran HSE06 on two of the defect's structures and on the perfect cell, with the atoms held. Those are the states that were stable in r²SCAN or might become so, and the hybrid hasn't tested any other charge. The valence-band top is the perfect cell's highest level, moved by r²SCAN's step from its k-point to the true top, and the gap of 5.9 eV is HSE06's by our DFT code.", "As the Fermi level rises through the gap, the defect's charge seems to go from +1 to −1. (+1/−1) isn't settled: at a charge of 0, the search for a trapped electron found only one that has at most a quarter of its orbital on any one atom, and whose depth this method can't give. Such a carrier can still be a small polaron that one atom shares with its neighbours. By r²SCAN or r²SCAN+rVV10, with the self-interaction taken out, most that we examined had over two thirds of their orbital on seven atoms. Whatever that state's energy, the charges +1 and −1 cross 5.45 eV above the valence-band top and 0.40 eV below the conduction-band bottom, so the donor level is at least that deep. The charge of −1 may not be stable at all, since the state at a charge of 0 may lie lower.", "Counting from the valence-band top, the study from r²SCAN's energies, in the same gap, has (+1/−1) unsettled at 5.63 eV. Not all of that study's levels are settled.", "At a charge of +1, it has 4 Al at 1.84 to 1.97 Å, where N had 4 Al at 1.81 to 1.90 Å. At a charge of −1, it has 3 Al at 1.85 to 1.90 Å, where N had 4 Al at 1.81 to 1.90 Å (of which 1 Al is now 2.79 Å away), and one Al atom has moved 0.8 Å away from the defect's site.", "HSE06 often makes so wide a gap too narrow, by a few tenths of an eV or, in the widest, by over 2 eV, so levels may lie further from one edge or both than is given, and one just inside the true gap may be missed.", "Another form of this crystal is 4 meV per atom lower, so this one may be unstable to a distortion that this supercell can't hold."], "on_the_method": {"known_error": "This sort of defect wasn't checked systematically, but donors' levels deeper than 0.1 eV were 0.3 eV from measured ones on average, and anion vacancies' 0.5 eV."}}, "run_times": {"this_property": ["Our DFT code, r²SCAN single point (14 atoms, 4×4×4 k-mesh): 5 s on 4 vCPUs (AMD EPYC).", "Our DFT code, HSE06 single point (14 atoms, 50 k-points): 9 s on 16 vCPUs (AMD EPYC).", "Our DFT code, r²SCAN single point with band energies (14 atoms, 5×5×5 k-mesh, bands at 4 k-points): 9 s on 4 vCPUs (AMD EPYC).", "Our DFT code, r²SCAN DFPT Γ-point phonons, permittivity and Born charges with their ground state (14 atoms, 4×4×4 k-mesh, further k-points of its own for the field's response): 13 s on 16 vCPUs (AMD EPYC).", "pydefect, finite-size charge corrections, 15 runs: 2 to 7 s each on 4 vCPUs, summing to 75 s.", "Its runs, timed or not, include those on the perfect crystal, and the semilocal search for the defect's structures."]}}